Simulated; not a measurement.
{"formula": "Mg5Ga6", "space_group": "P6_3/mcm", "property": "orbital make-up of the electronic states", "method": {"name": "r²SCAN, with Löwdin's projections of the states", "program": "our DFT code", "known_error": "In our tests on 61 crystals, our DFT code and VASP agreed within 0.05 eV on a centre and 1 point on a share nine times in ten, but another choice of orbitals often changes a share by 10 to 60% of itself, and typically moves a centre by 0.1 eV, or by 0.3 for an early metal's d and 0.7 for a metal's p."}, "notes": ["Our DFT code projects the states on free atoms' orbitals, made orthogonal by Löwdin's method, and our own script averages over energy, so counts and shares are approximate.", "A shell's centre is the mean energy of the middle 80% of its filled states, over all its element's atoms, and its marks are the means around their 10% and 90% points. Its count includes its share of the bonds, so a formally empty shell has one too.", "Energies are from the Fermi level, and states are counted down to −17 eV. A shell may have gaps between its marks, so its centre is a mean and needn't be a level. Weight in a distant band can pull a mark far out, and the centre too.", "Densities of states are of both spins, and are converged to about 5%, except beside narrow peaks and in dips. Those at the Fermi level are averaged over about 0.1 eV, so beside a steep edge they take in its tail.", "The rest of the states lies in shells that aren't named, such as most elements' outer s, or in no orbital, as between the atoms. Most metals' empty p shells aren't projected on, so their neighbours' counts and shares take in part of that weight."], "caution": "The crystal's structure or ground state is in some doubt; see the notes after the results.", "structure": {"cell": {"a": 6.567, "c": 11.379}, "sites": [["Mg", "4d", "1/3", "2/3", 0], ["Mg", "6g", 0.4259, 0, 0.25], ["Ga", "12k", 0.2304, 0, 0.6071]], "relaxed_in": "r²SCAN", "starting_structure": "a guess, made by putting other elements into another crystal's structure, and relaxing or resizing it with learned potentials"}, "values": {"filled_shells": {"Ga 4s": {"electrons_per_atom": 1.4, "centre_eV": -5.99, "lower_mark_eV": -9.9, "upper_mark_eV": -1.6}, "Ga 4p": {"electrons_per_atom": 2.7, "centre_eV": -3.21, "lower_mark_eV": -7.7, "upper_mark_eV": -0.6}}, "states_at_the_fermi_level_per_eV_per_atom": 0.36, "mean_states_per_eV_per_atom_in_ranges_from_the_fermi_level": {"−1.5 to 0 eV": 0.36, "−0.3 to 0 eV": 0.4, "0 to 0.3 eV": 0.34, "0 to 1.5 eV": 0.33}, "shares_at_the_fermi_level_percent": {"Ga 4p": 69, "Ga 4s": 12, "the rest": 19}, "states_at_the_fermi_level_per_eV_per_atom_of_its_element": {"Ga 4s": 0.08, "Ga 4p": 0.45}}, "ground_state": {"method": "r²SCAN", "program": "our DFT code", "energy_above_hull_meV_per_atom": 68, "magnetic_order": "none"}, "notes_on_the_results": {"notes": ["Within 1.5 eV of the Fermi level the density of states, per eV and atom and averaged over about 0.1 eV, is highest (0.41) at −0.15 eV. Within 1.5 eV of the Fermi level it is lowest (0.24) at +0.60 eV.", "The remaining notes are on the crystal's structure and ground state.", "Another structure of this formula, one from Alexandria in space group Cmmm, lies 36 meV per atom below the crystal."]}, "run_times": {"this_property": ["Our DFT code, r²SCAN single point with density of states (22 atoms, 108 k-points, 864-point k-mesh for the density of states): 48 s on 16 vCPUs (Intel Xeon)."]}}